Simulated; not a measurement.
{"formula": "ScRhPtSn", "space_group": "F-43m", "property": "Bader charges", "method": {"name": "r²SCAN, with Bader's analysis of the density", "program": "our DFT code", "known_error": "In our tests on over 100 crystals, our DFT code's and VASP's mean charges of an element differed by 0.01 e in the median, and by about 0.3 e at most, in perchlorates, where our DFT code's match a calculation with all the electrons."}, "notes": ["A Bader charge is not an oxidation state: in a salt it's usually smaller, and in an alloy it also counts how the atoms share the space.", "Our own script averages the atoms' charges, and gives any maximum of the density on a bond between two like atoms of a non-metal or metalloid to those atoms.", "Electrons between the atoms, as in an electride, count as an atom's unless the density has a maximum there.", "The values leave out spin–orbit coupling."], "structure": {"cell": {"a": 6.485}, "sites": [["Sc", "4a", 0, 0, 0], ["Rh", "4c", 0.25, 0.25, 0.25], ["Pt", "4d", 0.75, 0.75, 0.75], ["Sn", "4b", 0.5, 0.5, 0.5]], "relaxed_in": "r²SCAN", "starting_structure": "a calculated one from the Alexandria database"}, "values": {"mean_charges_e": {"Sc": 1.64, "Rh": -0.88, "Pt": -1.32, "Sn": 0.57}, "mean_basin_volumes_Å3": {"Sc": 9.9, "Rh": 19.3, "Pt": 22.1, "Sn": 16.9}}, "ground_state": {"method": "r²SCAN", "program": "our DFT code", "energy_above_hull_meV_per_atom": 83, "magnetic_order": "none"}, "run_times": {"this_property": ["Our DFT code, r²SCAN single point with Bader charges (4 atoms, 15×15×15 k-mesh): 19 s on 4 vCPUs (Intel Xeon)."]}}